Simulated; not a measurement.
{"formula": "BaTa2O6", "space_group": "Pbam", "property": "Seebeck coefficient against doping and temperature", "of": {"carriers": "holes"}, "method": {"name": "Boltzmann equation at a constant relaxation time, on HSE06's bands with spin–orbit coupling, as our own script fitted them to its levels and r²SCAN's", "program": "The DFT code and BoltzTraP2 26.3.1", "known_error": "In our only tests with gaps over 1 eV in r²SCAN, on three oxides and TiCoSb, whose gaps reach 2.2 eV, it fell short of all 14 measured coefficients, typically by a third. Our checks add no k-points between the lines that a note describes, so a value can occasionally be off by several times what they show, above all where many bands cross near an edge, as in a supercell."}, "notes": ["Each mass is that of one parabolic band with as many holes and the same conductivity or Seebeck coefficient.", "The values without an axis are for grains of all orientations side by side.", "While one sign of carrier conducts, the coefficient depends on how the relaxation time changes with energy, and not on its length. The second set of values has scattering in proportion to the density of states, which in doped crystals missed measurements by more, nearly always falling short, and sometimes had the wrong sign.", "Doping only moves the Fermi level in the static crystal's bands, which is crude at 10²¹ per cm³. Phonon drag and polarons are left out, and whether the crystal can be so doped or so heated isn't calculated.", "The remaining notes are on the crystal's structure and ground state.", "In a wide-gap oxide of Ti, V, Nb, Ta, Mo or W, the gap in r²SCAN is typically 0 to 15% below the measured edge of absorption, by our tests."], "caution": "Some of these results are doubtful; see the notes after them.", "values": {"net_doping_per_cm3": [1e+18, 1e+19, 1e+20, 1e+21], "seebeck_coefficient_microvolt_per_K": {"300 K": [651, 454, 266, 109], "600 K": [752, 554, 357, 171], "900 K": [800, 601, 403, 210]}, "seebeck_coefficient_with_scattering_by_density_of_states_microvolt_per_K": {"300 K": [556, 359, 175, 76], "600 K": [683, 485, 292, 131], "900 K": [748, 550, 354, 172]}, "seebeck_coefficient_by_axis_microvolt_per_K": {"a": {"300 K": [596, 399, 213, null], "600 K": [null, null, null, null], "900 K": [null, null, null, null]}, "b": {"300 K": [651, 454, 265, null], "600 K": [null, null, null, null], "900 K": [null, null, null, null]}, "c": {"300 K": [659, 462, 274, 116], "600 K": [760, 562, 365, 177], "900 K": [806, 607, 409, 215]}}, "conductivity_over_relaxation_time_1e18_per_ohm_m_s": {"300 K": [0.013, 0.13, 1.3, 12], "600 K": [0.011, 0.11, 1.1, 11], "900 K": [0.01, 0.1, 1.0, 9.8]}, "conductivity_over_relaxation_time_by_axis_1e18_per_ohm_m_s": {"a": {"300 K": [0.0042, 0.042, 0.37, null], "600 K": [null, null, null, null], "900 K": [null, null, null, null]}, "b": {"300 K": [0.0074, 0.074, 0.73, null], "600 K": [null, null, null, null], "900 K": [null, null, null, null]}, "c": {"300 K": [0.028, 0.28, 2.8, 26], "600 K": [0.026, 0.26, 2.6, 25], "900 K": [0.024, 0.24, 2.4, 24]}}, "fermi_level_below_the_valence_band_top_eV": {"300 K": [-0.12, -0.06, 0.0, 0.09], "600 K": [-0.32, -0.2, -0.07, 0.07], "900 K": [-0.53, -0.35, -0.17, 0.03]}, "conductivity_mass_in_electron_masses": {"300 K": [2.1, 2.1, 2.2, 2.4], "600 K": [2.5, 2.5, 2.5, 2.7], "900 K": [2.7, 2.7, 2.7, 2.9]}, "seebeck_mass_in_electron_masses": {"300 K": [3.4, 3.4, 3.6, 4.0], "600 K": [3.7, 3.7, 3.7, 3.7], "900 K": [3.6, 3.6, 3.6, 3.5]}, "highest_power_factor_over_relaxation_time_1e10_W_per_m_K2_s": {"300 K": 15, "600 K": 31, "900 K": 44}, "doping_at_that_power_factor_per_cm3": {"300 K": 6e+20, "600 K": 1e+21, "900 K": 1e+21}, "seebeck_coefficient_at_that_power_factor_microvolt_per_K": {"300 K": 139, "600 K": 171, "900 K": 210}, "gap_of_these_bands_eV": 4.45}, "structure": {"cell": {"a": 6.097, "b": 10.448, "c": 3.916}, "sites": [["Ba", "2a", 0, 0, 0], ["Ta", "4h", 0.0514, 0.3502, 0.5], ["O", "4g", 0.0862, 0.3473, 0], ["O", "4h", 0.1185, 0.8027, 0.5], ["O", "4h", 0.1959, 0.5359, 0.5]], "relaxed_in": "r²SCAN", "starting_structure": "a guess, made by putting other elements into another crystal's structure, and relaxing or resizing it with learned potentials"}, "ground_state": {"method": "r²SCAN", "program": "dft", "energy_above_hull_meV_per_atom": 0, "magnetic_order": "none"}, "notes_on_the_results": {"notes": ["The bands are r²SCAN's, corrected by a fit to HSE06's own levels at 39 k-points. Near the edges the fit misses a point that is left out of it by about 2 meV, on average.", "The bands have a gap of 4.45 eV, against a gap of 3.45 eV in r²SCAN with spin–orbit coupling.", "Within 0.3 eV of their top, the valence bands have maxima at the zone-boundary point k = (0, 0, 0.5) (one valley) and at the zone-boundary point k = (0.5, 0, 0.5) (one valley, 0.06 eV lower). Here k is in the reciprocal axes of the conventional cell. Valleys with a barrier of under 15 meV between them count as one. Where two bands cross, the interpolation can make the crossing look like a valley.", "The sums count the calculated bands' states within 1.2 eV of the band edges, with BoltzTraP2's limit on the Fermi function's argument (fd._FD_XMAX) set to 60. For the second set, our script finds the mean squared velocity at each energy in bins of 0.005 meV, on up to eight randomly shifted k-meshes.", "BoltzTraP2 interpolated the bands from 409 k-points that symmetry leaves distinct, and misses further points near the edges by about 1 meV. The crystal's lattice planes lie up to 10.4 Å apart, so each k-point near a band edge was put on a line of 12 across the zone, at right angles to those planes. As a check, the sums were repeated with lines of half as many, and with a Fourier series that is smoother from one line to the next, each time with other random shifts. That changes the given tables of Seebeck coefficients and conductivities by 4% or less, with a coefficient's size taken as at least 86 μV/K and at most 500. Any that it changes by over 5%, or doesn't give, is null, as is an axis's coefficient wherever its conductivity is. So is any mass or power factor that rests on one, or itself changes by over 10%, or whose best doping isn't settled.", "The highest power factor is sought among the dopings of 10¹⁷ to 10²¹ per cm³ that give the coefficient the carriers' own sign, and leave the Fermi level within 0.5 eV of the gap. At 600 and 900 K it is still rising at one of those limits."]}, "run_times": {"this_property": ["r²SCAN+SOC single point with band energies, 9 runs (18 atoms, 40 k-points): from 14 s (bands at 9 k-points) to 94 s (bands at 74 k-points) on 16 vCPUs, summing to 5.2 min.", "Gaussian-process model of a hybrid's correction to the bands, 3 runs: 1 s each on 4 vCPUs (AMD EPYC), summing to 3 s.", "HSE06+SOC single point with band energies, 3 runs (18 atoms, 20 k-points, light settings): from 2.1 min to 2.5 min (both of those: bands at 9 k-points) on 16 vCPUs (AMD EPYC), summing to 7.2 min.", "BoltzTraP2, band interpolation and Boltzmann transport, 3 runs (18 atoms, 16 bands): from 16 s to 26 s (both of those: 409 irreducible k-points) on 4 vCPUs (AMD EPYC), summing to 64 s.", "BoltzTraP2, band interpolation and search for valleys (18 atoms, 16 bands, 195 irreducible k-points): 5 s on 4 vCPUs (AMD EPYC).", "Together these used 3.4 vCPU-hours."]}}